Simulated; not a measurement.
{"material": "amorphous Ti₀.₆B₀.₄O₁.₃₁N₀.₃₃ on GaN", "family": "amorphous insulators on GaN and silicon carbide", "design": {"channel": "GaN", "host": "Ti", "guest": "B", "share": 0.4, "nitrogen": 0.2}, "what": "one periodic stack of amorphous Ti₀.₆B₀.₄O₁.₃₁N₀.₃₃ and GaN(0001), with two interfaces", "formula": "Ga120Ti28B19H18N137O68", "method": "Quenched from the melt with the learned potential PET-MAD, and partly relaxed in r²SCAN with the channel's inner planes held. The barriers use this stack's line-up, HSE06 edges for the channel, and dielectric-dependent PBE0 edges for the vibrating glass. The channel is two mirrored halves, whose backs are capped with hydrogen and face each other across a gap.", "check_against_measurements": {"summary": "Barriers for holes were compared with 18 photoemission values from three groups, mostly of simple oxides on GaN. A change of insulator within one group's values was 0.63 eV off, against 1.03 eV for predicting no change, but among the metal oxides alone it was hardly better than predicting no change. Barriers for electrons failed the same check (1.6 eV off, no better than no change), and oxynitrides, the interface's own dipole and the other properties are unchecked.", "properties": {"barrier for holes": {"bar": "missed, with an error in a change of 0.63 eV, where 0.5 was allowed and predicting no change gives 1.03", "least_change_taken_as_resolved": "0.65 eV"}}, "failed": {"barrier for electrons": "an error in a change of 1.63 eV, against a bar of 0.50 and 1.60 for predicting no change"}}, "known_limit": "Against 12 measured cases on GaN and SiC, ten of this method's conduction edges were within about 0.8 eV, as often high as low. MgO's was about 3 eV too low, and that of an oxide of Al and Ti 1.5 eV too high. So a change in the barrier for electrons between insulators was no better than predicting none.", "caveats": ["By our own rule, a cell is partly crystallised if its cations' strongest Bragg peak is over half a perfect crystal's. Glassy ones have 0.15 to 0.4 of it, and some lie between.", "The hybrid's gaps of these glasses can miss those of real films by about 2 eV either way. Silica's is 9.9 eV against a measured 8.9 (Afanas'ev and Stesmans, 2000), and MgO's barriers on GaN are 2.3 eV for holes and 0.1 for electrons, against a measured 1.2 and 2.8 (Supardan and colleagues, 2019)."], "against_photoemission": "This very pair wasn't compared. In the check's TiO₂ on GaN, the insulator's conduction edge over the channel's valence edge is 0.53 eV above one group's measured value, and the barrier for holes is 0.34 eV above one group's measured value. Nitrogen moves the valence edge, and this design may miss by another amount.", "quench_ps": 14.1, "partly_crystallised": false, "strongest_bragg_peak_of_the_cations": 0.191, "barriers_ev": {"electrons": 0.851, "holes": 0.318}, "r2scan_gap_at_one_k_point_ev": 1.918, "largest_force_left_ev_angstrom": 0.298, "structure_from_learned_potential": {"lattice_angstrom": [[9.567, 5.524, 0.0], [-9.567, 5.524, 0.0], [0.0, 0.0, 46.553]], "sites_fractional": [["Ga", 0.9972, 0.4991, 0.6017], ["Ga", 0.1717, 0.8329, 0.602], ["Ga", 0.9957, 0.9872, 0.6046], ["Ga", 0.1563, 0.3259, 0.6036], ["Ga", 0.3329, 0.6617, 0.6016], ["Ga", 0.3349, 0.1641, 0.6025], ["Ga", 0.4905, 0.4995, 0.6029], ["Ga", 0.6627, 0.8324, 0.6023], ["Ga", 0.502, 0.0, 0.6004], ["Ga", 0.6686, 0.3383, 0.6031], ["Ga", 0.8275, 0.6642, 0.5981], ["Ga", 0.8335, 0.1623, 0.602], ["N", 0.1663, 0.6643, 0.5893], ["N", 0.3349, 0.0006, 0.5878], ["N", 0.1633, 0.1595, 0.5914], ["N", 0.3222, 0.4898, 0.5878], ["N", 0.4971, 0.8316, 0.5879], ["N", 0.4994, 0.3342, 0.5895], ["N", 0.6584, 0.6647, 0.5884], ["N", 0.8346, 0.9956, 0.5891], ["N", 0.6697, 0.1709, 0.5895], ["N", 0.8314, 0.4987, 0.5875], ["N", 0.0029, 0.8287, 0.588], ["N", 0.9951, 0.3318, 0.5885], ["Ga", 0.1668, 0.6664, 0.547], ["Ga", 0.3335, 0.0003, 0.5463], ["Ga", 0.166, 0.1657, 0.5479], ["Ga", 0.3316, 0.4982, 0.5467], ["Ga", 0.4996, 0.8328, 0.5464], ["Ga", 0.5002, 0.3338, 0.5472], ["Ga", 0.6644, 0.6664, 0.5465], ["Ga", 0.834, 0.9992, 0.5471], ["Ga", 0.6677, 0.1681, 0.547], ["Ga", 0.8331, 0.499, 0.5461], ["Ga", 0.0014, 0.8339, 0.5464], ["Ga", 0.9998, 0.3333, 0.5468], ["N", 0.0, 0.5, 0.5332], ["N", 0.1667, 0.8333, 0.5332], ["N", 0.0, 0.0, 0.5332], ["N", 0.1667, 0.3333, 0.5332], ["N", 0.3333, 0.6667, 0.5332], ["N", 0.3333, 0.1667, 0.5332], ["N", 0.5, 0.5, 0.5332], ["N", 0.6667, 0.8333, 0.5332], ["N", 0.5, 0.0, 0.5332], ["N", 0.6667, 0.3333, 0.5332], ["N", 0.8333, 0.6667, 0.5332], ["N", 0.8333, 0.1667, 0.5332], ["Ga", 0.0, 0.5, 0.4911], ["Ga", 0.1667, 0.8333, 0.4911], ["Ga", 0.0, 0.0, 0.4911], ["Ga", 0.1667, 0.3333, 0.4911], ["Ga", 0.3333, 0.6667, 0.4911], ["Ga", 0.3333, 0.1667, 0.4911], ["Ga", 0.5, 0.5, 0.4911], ["Ga", 0.6667, 0.8333, 0.4911], ["Ga", 0.5, 0.0, 0.4911], ["Ga", 0.6667, 0.3333, 0.4911], ["Ga", 0.8333, 0.6667, 0.4911], ["Ga", 0.8333, 0.1667, 0.4911], ["N", 0.1667, 0.6667, 0.4774], ["N", 0.3333, 1.0, 0.4774], ["N", 0.1667, 0.1667, 0.4774], ["N", 0.3333, 0.5, 0.4774], ["N", 0.5, 0.8333, 0.4774], ["N", 0.5, 0.3333, 0.4774], ["N", 0.6667, 0.6667, 0.4774], ["N", 0.8333, 1.0, 0.4774], ["N", 0.6667, 0.1667, 0.4774], ["N", 0.8333, 0.5, 0.4774], ["N", 0.0, 0.8333, 0.4774], ["N", 1.0, 0.3333, 0.4774], ["Ga", 0.1667, 0.6667, 0.4353], ["Ga", 0.3333, 1.0, 0.4353], ["Ga", 0.1667, 0.1667, 0.4353], ["Ga", 0.3333, 0.5, 0.4353], ["Ga", 0.5, 0.8333, 0.4353], ["Ga", 0.5, 0.3333, 0.4353], ["Ga", 0.6667, 0.6667, 0.4353], ["Ga", 0.8333, 1.0, 0.4353], ["Ga", 0.6667, 0.1667, 0.4353], ["Ga", 0.8333, 0.5, 0.4353], ["Ga", 0.0, 0.8333, 0.4353], ["Ga", 1.0, 0.3333, 0.4353], ["N", 0.0, 0.5, 0.4216], ["N", 0.1667, 0.8333, 0.4216], ["N", 0.0, 0.0, 0.4216], ["N", 0.1667, 0.3333, 0.4216], ["N", 0.3333, 0.6667, 0.4216], ["N", 0.3333, 0.1667, 0.4216], ["N", 0.5, 0.5, 0.4216], ["N", 0.6667, 0.8333, 0.4216], ["N", 0.5, 0.0, 0.4216], ["N", 0.6667, 0.3333, 0.4216], ["N", 0.8333, 0.6667, 0.4216], ["N", 0.8333, 0.1667, 0.4216], ["Ga", 0.0, 0.5, 0.3795], ["Ga", 0.1667, 0.8333, 0.3795], ["Ga", 0.0, 0.0, 0.3795], ["Ga", 0.1667, 0.3333, 0.3795], ["Ga", 0.3333, 0.6667, 0.3795], ["Ga", 0.3333, 0.1667, 0.3795], ["Ga", 0.5, 0.5, 0.3795], ["Ga", 0.6667, 0.8333, 0.3795], ["Ga", 0.5, 0.0, 0.3795], ["Ga", 0.6667, 0.3333, 0.3795], ["Ga", 0.8333, 0.6667, 0.3795], ["Ga", 0.8333, 0.1667, 0.3795], ["N", 0.1667, 0.6667, 0.3658], ["N", 0.3333, 1.0, 0.3658], ["N", 0.1667, 0.1667, 0.3658], ["N", 0.3333, 0.5, 0.3658], ["N", 0.5, 0.8333, 0.3658], ["N", 0.5, 0.3333, 0.3658], ["N", 0.6667, 0.6667, 0.3658], ["N", 0.8333, 1.0, 0.3658], ["N", 0.6667, 0.1667, 0.3658], ["N", 0.8333, 0.5, 0.3658], ["N", 0.0, 0.8333, 0.3658], ["N", 1.0, 0.3333, 0.3658], ["H", 0.3333, 1.0, 0.3439], ["H", 0.1667, 0.1667, 0.3439], ["H", 0.3333, 0.5, 0.3439], ["H", 0.5, 0.8333, 0.3439], ["H", 0.6667, 0.6667, 0.3439], ["H", 0.6667, 0.1667, 0.3439], ["H", 0.8333, 0.5, 0.3439], ["H", 0.0, 0.8333, 0.3439], ["H", 1.0, 0.3333, 0.3439], ["Ga", 0.9979, 0.4977, 0.0012], ["Ga", 0.1701, 0.8384, 0.998], ["Ga", 0.9981, 0.0076, 0.9984], ["Ga", 0.1638, 0.3381, 0.0014], ["Ga", 0.3324, 0.6654, 0.9988], ["Ga", 0.3236, 0.1656, 0.0014], ["Ga", 0.4985, 0.4954, 0.9985], ["Ga", 0.6699, 0.8265, 0.001], ["Ga", 0.4985, 0.9983, 0.0068], ["Ga", 0.666, 0.3351, 0.0007], ["Ga", 0.8396, 0.667, 0.0015], ["Ga", 0.8295, 0.161, 0.9998], ["N", 0.1659, 0.6685, 0.0122], ["N", 0.3337, 0.0024, 0.015], ["N", 0.1628, 0.1716, 0.0149], ["N", 0.3363, 0.5029, 0.0135], ["N", 0.5019, 0.8318, 0.0132], ["N", 0.4959, 0.3289, 0.0135], ["N", 0.6668, 0.658, 0.0146], ["N", 0.8299, 0.9961, 0.0143], ["N", 0.6653, 0.1667, 0.0135], ["N", 0.8332, 0.4968, 0.0155], ["N", 0.0054, 0.8419, 0.0125], ["N", 0.9928, 0.3292, 0.0147], ["Ga", 0.1666, 0.6673, 0.0551], ["Ga", 0.3319, 0.0003, 0.0568], ["Ga", 0.1655, 0.1671, 0.0562], ["Ga", 0.3344, 0.5004, 0.0555], ["Ga", 0.5004, 0.8314, 0.0563], ["Ga", 0.4996, 0.3333, 0.0556], ["Ga", 0.6665, 0.6646, 0.056], ["Ga", 0.8337, 0.9996, 0.0558], ["Ga", 0.6685, 0.1685, 0.0564], ["Ga", 0.8336, 0.4997, 0.0565], ["Ga", 0.0013, 0.8354, 0.055], ["Ga", 0.9991, 0.3327, 0.0562], ["N", 0.0, 0.5, 0.0695], ["N", 0.1667, 0.8333, 0.0695], ["N", 0.0, 0.0, 0.0695], ["N", 0.1667, 0.3333, 0.0695], ["N", 0.3333, 0.6667, 0.0695], ["N", 0.3333, 0.1667, 0.0695], ["N", 0.5, 0.5, 0.0695], ["N", 0.6667, 0.8333, 0.0695], ["N", 0.5, 0.0, 0.0695], ["N", 0.6667, 0.3333, 0.0695], ["N", 0.8333, 0.6667, 0.0695], ["N", 0.8333, 0.1667, 0.0695], ["Ga", 0.0, 0.5, 0.1116], ["Ga", 0.1667, 0.8333, 0.1116], ["Ga", 0.0, 0.0, 0.1116], ["Ga", 0.1667, 0.3333, 0.1116], ["Ga", 0.3333, 0.6667, 0.1116], ["Ga", 0.3333, 0.1667, 0.1116], ["Ga", 0.5, 0.5, 0.1116], ["Ga", 0.6667, 0.8333, 0.1116], ["Ga", 0.5, 0.0, 0.1116], ["Ga", 0.6667, 0.3333, 0.1116], ["Ga", 0.8333, 0.6667, 0.1116], ["Ga", 0.8333, 0.1667, 0.1116], ["N", 0.1667, 0.6667, 0.1253], ["N", 0.3333, 1.0, 0.1253], ["N", 0.1667, 0.1667, 0.1253], ["N", 0.3333, 0.5, 0.1253], ["N", 0.5, 0.8333, 0.1253], ["N", 0.5, 0.3333, 0.1253], ["N", 0.6667, 0.6667, 0.1253], ["N", 0.8333, 1.0, 0.1253], ["N", 0.6667, 0.1667, 0.1253], ["N", 0.8333, 0.5, 0.1253], ["N", 0.0, 0.8333, 0.1253], ["N", 1.0, 0.3333, 0.1253], ["Ga", 0.1667, 0.6667, 0.1674], ["Ga", 0.3333, 1.0, 0.1674], ["Ga", 0.1667, 0.1667, 0.1674], ["Ga", 0.3333, 0.5, 0.1674], ["Ga", 0.5, 0.8333, 0.1674], ["Ga", 0.5, 0.3333, 0.1674], ["Ga", 0.6667, 0.6667, 0.1674], ["Ga", 0.8333, 1.0, 0.1674], ["Ga", 0.6667, 0.1667, 0.1674], ["Ga", 0.8333, 0.5, 0.1674], ["Ga", 0.0, 0.8333, 0.1674], ["Ga", 1.0, 0.3333, 0.1674], ["N", 0.0, 0.5, 0.1811], ["N", 0.1667, 0.8333, 0.1811], ["N", 0.0, 0.0, 0.1811], ["N", 0.1667, 0.3333, 0.1811], ["N", 0.3333, 0.6667, 0.1811], ["N", 0.3333, 0.1667, 0.1811], ["N", 0.5, 0.5, 0.1811], ["N", 0.6667, 0.8333, 0.1811], ["N", 0.5, 0.0, 0.1811], ["N", 0.6667, 0.3333, 0.1811], ["N", 0.8333, 0.6667, 0.1811], ["N", 0.8333, 0.1667, 0.1811], ["Ga", 0.0, 0.5, 0.2232], ["Ga", 0.1667, 0.8333, 0.2232], ["Ga", 0.0, 0.0, 0.2232], ["Ga", 0.1667, 0.3333, 0.2232], ["Ga", 0.3333, 0.6667, 0.2232], ["Ga", 0.3333, 0.1667, 0.2232], ["Ga", 0.5, 0.5, 0.2232], ["Ga", 0.6667, 0.8333, 0.2232], ["Ga", 0.5, 0.0, 0.2232], ["Ga", 0.6667, 0.3333, 0.2232], ["Ga", 0.8333, 0.6667, 0.2232], ["Ga", 0.8333, 0.1667, 0.2232], ["N", 0.1667, 0.6667, 0.2369], ["N", 0.3333, 1.0, 0.2369], ["N", 0.1667, 0.1667, 0.2369], ["N", 0.3333, 0.5, 0.2369], ["N", 0.5, 0.8333, 0.2369], ["N", 0.5, 0.3333, 0.2369], ["N", 0.6667, 0.6667, 0.2369], ["N", 0.8333, 1.0, 0.2369], ["N", 0.6667, 0.1667, 0.2369], ["N", 0.8333, 0.5, 0.2369], ["N", 0.0, 0.8333, 0.2369], ["N", 1.0, 0.3333, 0.2369], ["H", 0.3333, 1.0, 0.2588], ["H", 0.1667, 0.1667, 0.2588], ["H", 0.3333, 0.5, 0.2588], ["H", 0.5, 0.8333, 0.2588], ["H", 0.6667, 0.6667, 0.2588], ["H", 0.6667, 0.1667, 0.2588], ["H", 0.8333, 0.5, 0.2588], ["H", 0.0, 0.8333, 0.2588], ["H", 1.0, 0.3333, 0.2588], ["O", 0.8229, 0.6697, 0.6379], ["O", 0.0799, 0.3166, 0.7437], ["O", 0.9952, 0.3086, 0.9252], ["Ti", 0.0034, 0.7676, 0.8517], ["O", 0.5304, 0.3338, 0.9046], ["Ti", 0.8311, 0.4916, 0.9429], ["O", 0.4693, 0.9459, 0.6896], ["O", 0.5583, 0.5489, 0.8755], ["Ti", 0.6456, 0.9766, 0.6654], ["O", 0.6789, 0.1923, 0.8358], ["Ti", 0.1789, 0.6974, 0.808], ["O", 0.2443, 0.8925, 0.9609], ["N", 0.7547, 0.9239, 0.7917], ["O", 0.419, 0.4234, 0.8326], ["O", 0.1139, 0.8688, 0.879], ["O", 0.8278, 0.4287, 0.9037], ["O", 0.9843, 0.9217, 0.6424], ["Ti", 0.8401, 0.5368, 0.7828], ["N", 0.7508, 0.8332, 0.7446], ["Ti", 0.8596, 0.5333, 0.6631], ["Ti", 0.7151, 0.7401, 0.7819], ["Ti", 0.434, 0.9787, 0.8991], ["B", 0.5122, 0.6405, 0.8818], ["Ti", 0.3634, 0.9944, 0.6615], ["O", 0.5046, 0.929, 0.8038], ["O", 0.4294, 0.6645, 0.8639], ["O", 0.7705, 0.9374, 0.9138], ["Ti", 0.9033, 0.0973, 0.9332], ["B", 0.801, 0.959, 0.7622], ["B", 0.7779, 0.273, 0.8147], ["O", 0.3514, 0.6429, 0.6396], ["Ti", 0.0879, 0.0305, 0.8796], ["O", 0.8186, 0.1931, 0.8007], ["O", 0.1655, 0.5703, 0.7227], ["N", 0.4481, 0.4801, 0.643], ["Ti", 0.6348, 0.5347, 0.8309], ["O", 0.3506, 0.6918, 0.9602], ["N", 0.2227, 0.5451, 0.9061], ["O", 0.9232, 0.9203, 0.7064], ["O", 0.7357, 0.9462, 0.8483], ["O", 0.1466, 0.036, 0.9185], ["B", 0.9709, 0.2365, 0.6547], ["N", 0.906, 0.0948, 0.7535], ["O", 0.686, 0.7787, 0.9638], ["O", 0.3097, 0.8014, 0.7736], ["N", 0.2809, 0.137, 0.9607], ["O", 0.8057, 0.4565, 0.7479], ["Ti", 0.0577, 0.8741, 0.7014], ["B", 0.63, 0.8692, 0.9135], ["O", 0.2465, 0.0209, 0.6925], ["O", 0.8388, 0.4436, 0.6982], ["Ti", 0.2527, 0.425, 0.8241], ["O", 0.2555, 0.1649, 0.8623], ["O", 0.9662, 0.2715, 0.6839], ["Ti", 0.2082, 0.4217, 0.7105], ["N", 0.9767, 0.7338, 0.675], ["O", 0.7474, 0.5916, 0.9194], ["O", 0.4832, 0.3434, 0.6946], ["B", 0.5874, 0.2146, 0.8526], ["O", 0.5052, 0.6508, 0.7775], ["O", 0.5234, 0.0191, 0.6401], ["Ti", 0.4138, 0.3286, 0.8691], ["B", 0.0261, 0.8653, 0.7944], ["N", 0.5401, 0.9231, 0.9186], ["B", 0.7942, 0.8619, 0.8442], ["N", 0.5884, 0.3454, 0.8528], ["O", 0.5009, 0.1018, 0.8688], ["O", 0.2337, 0.8647, 0.6407], ["O", 0.6763, 0.3915, 0.6434], ["O", 0.2997, 0.7952, 0.8935], ["O", 0.9858, 0.4631, 0.9601], ["B", 0.8306, 0.3935, 0.7255], ["O", 0.2548, 0.1797, 0.7497], ["O", 0.8165, 0.4071, 0.8098], ["O", 0.3162, 0.5183, 0.6813], ["B", 0.8415, 0.2336, 0.6976], ["Ti", 0.4974, 0.3525, 0.6573], ["B", 0.1373, 0.0733, 0.9457], ["Ti", 0.1575, 0.6878, 0.7467], ["O", 0.8423, 0.1436, 0.6422], ["N", 0.67, 0.5381, 0.7929], ["O", 0.3805, 0.1656, 0.6428], ["O", 0.9675, 0.5, 0.6412], ["O", 0.7134, 0.9265, 0.6986], ["N", 0.0123, 0.0521, 0.9586], ["Ti", 0.7168, 0.4768, 0.8865], ["Ti", 0.1459, 0.3498, 0.897], ["O", 0.1142, 0.6586, 0.847], ["O", 0.5337, 0.9555, 0.7527], ["O", 0.8088, 0.1269, 0.961], ["N", 0.5484, 0.7092, 0.9103], ["O", 0.903, 0.7491, 0.785], ["Ti", 0.2374, 0.6103, 0.8682], ["Ti", 0.3242, 0.1955, 0.7137], ["O", 0.483, 0.1518, 0.7256], ["O", 0.7048, 0.7322, 0.8295], ["O", 0.3642, 0.4902, 0.7376], ["O", 0.6533, 0.8599, 0.6411], ["B", 0.3076, 0.0231, 0.9499], ["N", 0.05, 0.6042, 0.7805], ["Ti", 0.4141, 0.3087, 0.9342], ["O", 0.1047, 0.8368, 0.814], ["B", 0.3727, 0.549, 0.654], ["O", 0.2665, 0.5924, 0.8151], ["O", 0.1564, 0.2854, 0.7989], ["O", 0.1517, 0.3813, 0.9638], ["B", 0.4351, 0.572, 0.7573], ["O", 0.7115, 0.1592, 0.6861], ["O", 0.0177, 0.143, 0.8944], ["B", 0.9374, 0.2273, 0.7434], ["Ti", 0.3696, 0.7166, 0.9229], ["Ti", 0.6925, 0.0127, 0.8161], ["O", 0.31, 0.3402, 0.9063], ["O", 0.8892, 0.6448, 0.9649], ["B", 0.4539, 0.8984, 0.7765], ["O", 0.2141, 0.2619, 0.7007], ["N", 0.9314, 0.8956, 0.853], ["O", 0.6857, 0.3556, 0.9611], ["O", 0.8178, 0.5983, 0.8558], ["B", 0.9318, 0.7881, 0.6514], ["Ti", 0.1022, 0.1636, 0.769], ["B", 0.0475, 0.3872, 0.95], ["O", 0.0951, 0.2928, 0.6416], ["N", 0.162, 0.4068, 0.859], ["B", 0.793, 0.8909, 0.7154], ["O", 0.089, 0.7928, 0.7319], ["Ti", 0.6301, 0.6409, 0.9389], ["Ti", 0.5736, 0.0679, 0.7203], ["N", 0.8376, 0.2627, 0.7285], ["O", 0.0618, 0.9948, 0.786], ["O", 0.4068, 0.0752, 0.929], ["N", 0.4948, 0.4711, 0.9569]]}, "structure_after_r2scan": {"lattice_angstrom": [[9.567, 5.524, 0.0], [-9.567, 5.524, 0.0], [0.0, 0.0, 46.553]], "sites_fractional": [["Ga", 0.9998, 0.5025, 0.6022], ["Ga", 0.1749, 0.8361, 0.6025], ["Ga", 0.9977, 0.9907, 0.6045], ["Ga", 0.1585, 0.3284, 0.6038], ["Ga", 0.3343, 0.6634, 0.6019], ["Ga", 0.3375, 0.167, 0.6025], ["Ga", 0.4923, 0.502, 0.6029], ["Ga", 0.6643, 0.8352, 0.603], ["Ga", 0.5041, 0.0029, 0.6009], ["Ga", 0.6713, 0.3417, 0.6033], ["Ga", 0.8298, 0.6671, 0.5987], ["Ga", 0.8352, 0.1646, 0.602], ["N", 0.1686, 0.6673, 0.5894], ["N", 0.3375, 0.0033, 0.5879], ["N", 0.1654, 0.162, 0.5912], ["N", 0.3237, 0.4919, 0.5878], ["N", 0.4988, 0.834, 0.5881], ["N", 0.5019, 0.337, 0.5894], ["N", 0.661, 0.6679, 0.5886], ["N", 0.8359, 0.9979, 0.5891], ["N", 0.6718, 0.1736, 0.5894], ["N", 0.834, 0.5021, 0.5876], ["N", 0.0054, 0.8314, 0.5882], ["N", 0.9968, 0.3345, 0.5886], ["Ga", 0.167, 0.6669, 0.5472], ["Ga", 0.3338, 0.0005, 0.5465], ["Ga", 0.1663, 0.1661, 0.548], ["Ga", 0.3316, 0.4984, 0.5468], ["Ga", 0.4999, 0.8332, 0.5467], ["Ga", 0.5005, 0.3342, 0.5473], ["Ga", 0.6648, 0.6669, 0.5467], ["Ga", 0.8339, 0.9994, 0.5472], ["Ga", 0.6679, 0.1684, 0.5471], ["Ga", 0.8334, 0.4995, 0.5463], ["Ga", 0.0018, 0.834, 0.5467], ["Ga", 1.0, 0.3338, 0.547], ["N", 0.0, 0.5, 0.5332], ["N", 0.1667, 0.8333, 0.5332], ["N", 0.0, 0.0, 0.5332], ["N", 0.1667, 0.3333, 0.5332], ["N", 0.3333, 0.6667, 0.5332], ["N", 0.3333, 0.1667, 0.5332], ["N", 0.5, 0.5, 0.5332], ["N", 0.6667, 0.8333, 0.5332], ["N", 0.5, 0.0, 0.5332], ["N", 0.6667, 0.3333, 0.5332], ["N", 0.8333, 0.6667, 0.5332], ["N", 0.8333, 0.1667, 0.5332], ["Ga", 0.0, 0.5, 0.4911], ["Ga", 0.1667, 0.8333, 0.4911], ["Ga", 0.0, 0.0, 0.4911], ["Ga", 0.1667, 0.3333, 0.4911], ["Ga", 0.3333, 0.6667, 0.4911], ["Ga", 0.3333, 0.1667, 0.4911], ["Ga", 0.5, 0.5, 0.4911], ["Ga", 0.6667, 0.8333, 0.4911], ["Ga", 0.5, 0.0, 0.4911], ["Ga", 0.6667, 0.3333, 0.4911], ["Ga", 0.8333, 0.6667, 0.4911], ["Ga", 0.8333, 0.1667, 0.4911], ["N", 0.1667, 0.6667, 0.4774], ["N", 0.3333, 1.0, 0.4774], ["N", 0.1667, 0.1667, 0.4774], ["N", 0.3333, 0.5, 0.4774], ["N", 0.5, 0.8333, 0.4774], ["N", 0.5, 0.3333, 0.4774], ["N", 0.6667, 0.6667, 0.4774], ["N", 0.8333, 1.0, 0.4774], ["N", 0.6667, 0.1667, 0.4774], ["N", 0.8333, 0.5, 0.4774], ["N", 0.0, 0.8333, 0.4774], ["N", 1.0, 0.3333, 0.4774], ["Ga", 0.1667, 0.6667, 0.4353], ["Ga", 0.3333, 1.0, 0.4353], ["Ga", 0.1667, 0.1667, 0.4353], ["Ga", 0.3333, 0.5, 0.4353], ["Ga", 0.5, 0.8333, 0.4353], ["Ga", 0.5, 0.3333, 0.4353], ["Ga", 0.6667, 0.6667, 0.4353], ["Ga", 0.8333, 1.0, 0.4353], ["Ga", 0.6667, 0.1667, 0.4353], ["Ga", 0.8333, 0.5, 0.4353], ["Ga", 0.0, 0.8333, 0.4353], ["Ga", 1.0, 0.3333, 0.4353], ["N", 0.0, 0.5, 0.4216], ["N", 0.1667, 0.8333, 0.4216], ["N", 0.0, 0.0, 0.4216], ["N", 0.1667, 0.3333, 0.4216], ["N", 0.3333, 0.6667, 0.4216], ["N", 0.3333, 0.1667, 0.4216], ["N", 0.5, 0.5, 0.4216], ["N", 0.6667, 0.8333, 0.4216], ["N", 0.5, 0.0, 0.4216], ["N", 0.6667, 0.3333, 0.4216], ["N", 0.8333, 0.6667, 0.4216], ["N", 0.8333, 0.1667, 0.4216], ["Ga", 0.0, 0.5, 0.3795], ["Ga", 0.1667, 0.8333, 0.3795], ["Ga", 0.0, 0.0, 0.3795], ["Ga", 0.1667, 0.3333, 0.3795], ["Ga", 0.3333, 0.6667, 0.3795], ["Ga", 0.3333, 0.1667, 0.3795], ["Ga", 0.5, 0.5, 0.3795], ["Ga", 0.6667, 0.8333, 0.3795], ["Ga", 0.5, 0.0, 0.3795], ["Ga", 0.6667, 0.3333, 0.3795], ["Ga", 0.8333, 0.6667, 0.3795], ["Ga", 0.8333, 0.1667, 0.3795], ["N", 0.1667, 0.6667, 0.3658], ["N", 0.3333, 1.0, 0.3658], ["N", 0.1667, 0.1667, 0.3658], ["N", 0.3333, 0.5, 0.3658], ["N", 0.5, 0.8333, 0.3658], ["N", 0.5, 0.3333, 0.3658], ["N", 0.6667, 0.6667, 0.3658], ["N", 0.8333, 1.0, 0.3658], ["N", 0.6667, 0.1667, 0.3658], ["N", 0.8333, 0.5, 0.3658], ["N", 0.0, 0.8333, 0.3658], ["N", 1.0, 0.3333, 0.3658], ["H", 0.3333, 1.0, 0.3439], ["H", 0.1667, 0.1667, 0.3439], ["H", 0.3333, 0.5, 0.3439], ["H", 0.5, 0.8333, 0.3439], ["H", 0.6667, 0.6667, 0.3439], ["H", 0.6667, 0.1667, 0.3439], ["H", 0.8333, 0.5, 0.3439], ["H", 0.0, 0.8333, 0.3439], ["H", 1.0, 0.3333, 0.3439], ["Ga", 0.9982, 0.4986, 0.0008], ["Ga", 0.1696, 0.8375, 0.9977], ["Ga", 0.0004, 0.008, 0.9974], ["Ga", 0.1641, 0.3393, 0.0012], ["Ga", 0.3332, 0.6666, 0.9985], ["Ga", 0.326, 0.166, 0.002], ["Ga", 0.495, 0.4924, 0.9977], ["Ga", 0.6695, 0.8255, 0.0007], ["Ga", 0.4988, 0.9985, 0.0065], ["Ga", 0.6676, 0.3367, 0.0007], ["Ga", 0.8415, 0.668, 0.0009], ["Ga", 0.8313, 0.1619, 0.9996], ["N", 0.1668, 0.6687, 0.0122], ["N", 0.3337, 0.0008, 0.0153], ["N", 0.1634, 0.1727, 0.0148], ["N", 0.3357, 0.5036, 0.0136], ["N", 0.5027, 0.8322, 0.0133], ["N", 0.4977, 0.3298, 0.0138], ["N", 0.6666, 0.6564, 0.014], ["N", 0.8311, 0.9959, 0.0138], ["N", 0.6665, 0.1671, 0.0132], ["N", 0.8345, 0.4981, 0.0155], ["N", 0.0063, 0.8427, 0.0126], ["N", 0.9935, 0.3303, 0.0147], ["Ga", 0.1667, 0.6673, 0.0549], ["Ga", 0.3318, 1.0, 0.0568], ["Ga", 0.1651, 0.1672, 0.0559], ["Ga", 0.3343, 0.5004, 0.0553], ["Ga", 0.5004, 0.8313, 0.0561], ["Ga", 0.4999, 0.3337, 0.0555], ["Ga", 0.6665, 0.6639, 0.0555], ["Ga", 0.834, 0.9995, 0.0554], ["Ga", 0.6686, 0.1686, 0.0561], ["Ga", 0.8339, 0.5002, 0.0564], ["Ga", 0.0013, 0.8356, 0.0548], ["Ga", 0.9992, 0.3329, 0.056], ["N", 0.0, 0.5, 0.0695], ["N", 0.1667, 0.8333, 0.0695], ["N", 0.0, 0.0, 0.0695], ["N", 0.1667, 0.3333, 0.0695], ["N", 0.3333, 0.6667, 0.0695], ["N", 0.3333, 0.1667, 0.0695], ["N", 0.5, 0.5, 0.0695], ["N", 0.6667, 0.8333, 0.0695], ["N", 0.5, 0.0, 0.0695], ["N", 0.6667, 0.3333, 0.0695], ["N", 0.8333, 0.6667, 0.0695], ["N", 0.8333, 0.1667, 0.0695], ["Ga", 0.0, 0.5, 0.1116], ["Ga", 0.1667, 0.8333, 0.1116], ["Ga", 0.0, 0.0, 0.1116], ["Ga", 0.1667, 0.3333, 0.1116], ["Ga", 0.3333, 0.6667, 0.1116], ["Ga", 0.3333, 0.1667, 0.1116], ["Ga", 0.5, 0.5, 0.1116], ["Ga", 0.6667, 0.8333, 0.1116], ["Ga", 0.5, 0.0, 0.1116], ["Ga", 0.6667, 0.3333, 0.1116], ["Ga", 0.8333, 0.6667, 0.1116], ["Ga", 0.8333, 0.1667, 0.1116], ["N", 0.1667, 0.6667, 0.1253], ["N", 0.3333, 1.0, 0.1253], ["N", 0.1667, 0.1667, 0.1253], ["N", 0.3333, 0.5, 0.1253], ["N", 0.5, 0.8333, 0.1253], ["N", 0.5, 0.3333, 0.1253], ["N", 0.6667, 0.6667, 0.1253], ["N", 0.8333, 1.0, 0.1253], ["N", 0.6667, 0.1667, 0.1253], ["N", 0.8333, 0.5, 0.1253], ["N", 0.0, 0.8333, 0.1253], ["N", 1.0, 0.3333, 0.1253], ["Ga", 0.1667, 0.6667, 0.1674], ["Ga", 0.3333, 1.0, 0.1674], ["Ga", 0.1667, 0.1667, 0.1674], ["Ga", 0.3333, 0.5, 0.1674], ["Ga", 0.5, 0.8333, 0.1674], ["Ga", 0.5, 0.3333, 0.1674], ["Ga", 0.6667, 0.6667, 0.1674], ["Ga", 0.8333, 1.0, 0.1674], ["Ga", 0.6667, 0.1667, 0.1674], ["Ga", 0.8333, 0.5, 0.1674], ["Ga", 0.0, 0.8333, 0.1674], ["Ga", 1.0, 0.3333, 0.1674], ["N", 0.0, 0.5, 0.1811], ["N", 0.1667, 0.8333, 0.1811], ["N", 0.0, 0.0, 0.1811], ["N", 0.1667, 0.3333, 0.1811], ["N", 0.3333, 0.6667, 0.1811], ["N", 0.3333, 0.1667, 0.1811], ["N", 0.5, 0.5, 0.1811], ["N", 0.6667, 0.8333, 0.1811], ["N", 0.5, 0.0, 0.1811], ["N", 0.6667, 0.3333, 0.1811], ["N", 0.8333, 0.6667, 0.1811], ["N", 0.8333, 0.1667, 0.1811], ["Ga", 0.0, 0.5, 0.2232], ["Ga", 0.1667, 0.8333, 0.2232], ["Ga", 0.0, 0.0, 0.2232], ["Ga", 0.1667, 0.3333, 0.2232], ["Ga", 0.3333, 0.6667, 0.2232], ["Ga", 0.3333, 0.1667, 0.2232], ["Ga", 0.5, 0.5, 0.2232], ["Ga", 0.6667, 0.8333, 0.2232], ["Ga", 0.5, 0.0, 0.2232], ["Ga", 0.6667, 0.3333, 0.2232], ["Ga", 0.8333, 0.6667, 0.2232], ["Ga", 0.8333, 0.1667, 0.2232], ["N", 0.1667, 0.6667, 0.2369], ["N", 0.3333, 1.0, 0.2369], ["N", 0.1667, 0.1667, 0.2369], ["N", 0.3333, 0.5, 0.2369], ["N", 0.5, 0.8333, 0.2369], ["N", 0.5, 0.3333, 0.2369], ["N", 0.6667, 0.6667, 0.2369], ["N", 0.8333, 1.0, 0.2369], ["N", 0.6667, 0.1667, 0.2369], ["N", 0.8333, 0.5, 0.2369], ["N", 0.0, 0.8333, 0.2369], ["N", 1.0, 0.3333, 0.2369], ["H", 0.3333, 1.0, 0.2588], ["H", 0.1667, 0.1667, 0.2588], ["H", 0.3333, 0.5, 0.2588], ["H", 0.5, 0.8333, 0.2588], ["H", 0.6667, 0.6667, 0.2588], ["H", 0.6667, 0.1667, 0.2588], ["H", 0.8333, 0.5, 0.2588], ["H", 0.0, 0.8333, 0.2588], ["H", 1.0, 0.3333, 0.2588], ["O", 0.8259, 0.6769, 0.6383], ["O", 0.0971, 0.3409, 0.7411], ["O", 0.9977, 0.3181, 0.9242], ["Ti", 0.0086, 0.7905, 0.8554], ["O", 0.5197, 0.3393, 0.904], ["Ti", 0.835, 0.5001, 0.9429], ["O", 0.4754, 0.9578, 0.6902], ["O", 0.5723, 0.5712, 0.8755], ["Ti", 0.6541, 0.9882, 0.6656], ["O", 0.7043, 0.2283, 0.8375], ["Ti", 0.1926, 0.7392, 0.8096], ["O", 0.2461, 0.8883, 0.9609], ["N", 0.7714, 0.9546, 0.7923], ["O", 0.4335, 0.4543, 0.8314], ["O", 0.1026, 0.8958, 0.885], ["O", 0.8304, 0.4456, 0.9033], ["O", 0.9851, 0.9301, 0.6424], ["Ti", 0.8611, 0.5673, 0.7831], ["N", 0.7631, 0.8612, 0.7455], ["Ti", 0.8669, 0.5444, 0.6632], ["Ti", 0.733, 0.7694, 0.7826], ["Ti", 0.4507, 0.9968, 0.8976], ["B", 0.5178, 0.6559, 0.8818], ["Ti", 0.3689, 0.0027, 0.6617], ["O", 0.5281, 0.9738, 0.8047], ["O", 0.4368, 0.6793, 0.8635], ["O", 0.7756, 0.9456, 0.9145], ["Ti", 0.913, 0.1064, 0.9322], ["B", 0.8165, 0.9881, 0.7628], ["B", 0.8045, 0.3086, 0.8165], ["O", 0.3469, 0.6418, 0.6398], ["Ti", 0.0947, 0.0613, 0.8768], ["O", 0.8475, 0.2285, 0.8031], ["O", 0.2199, 0.6073, 0.7276], ["N", 0.454, 0.4875, 0.643], ["Ti", 0.6475, 0.5594, 0.8309], ["O", 0.355, 0.6922, 0.9598], ["N", 0.2199, 0.5659, 0.9048], ["O", 0.9363, 0.9371, 0.7076], ["O", 0.7464, 0.9695, 0.8488], ["O", 0.1934, 0.1306, 0.9183], ["B", 0.9732, 0.2404, 0.6547], ["N", 0.9247, 0.1224, 0.7539], ["O", 0.6765, 0.774, 0.9636], ["O", 0.3278, 0.8419, 0.7761], ["N", 0.2867, 0.1329, 0.9625], ["O", 0.8289, 0.4811, 0.7487], ["Ti", 0.0673, 0.8876, 0.7014], ["B", 0.6348, 0.878, 0.9144], ["O", 0.2531, 0.0354, 0.6917], ["O", 0.8435, 0.4603, 0.6985], ["Ti", 0.2712, 0.466, 0.823], ["O", 0.2614, 0.188, 0.859], ["O", 0.9677, 0.2775, 0.6832], ["Ti", 0.2471, 0.4531, 0.7138], ["N", 0.9805, 0.7454, 0.6752], ["O", 0.7363, 0.5902, 0.9226], ["O", 0.4979, 0.3515, 0.694], ["B", 0.6037, 0.242, 0.8528], ["O", 0.5165, 0.6731, 0.779], ["O", 0.5287, 0.0283, 0.6402], ["Ti", 0.4175, 0.3532, 0.8668], ["B", 0.0382, 0.8985, 0.797], ["N", 0.5482, 0.9361, 0.9185], ["B", 0.8061, 0.8878, 0.8434], ["N", 0.5987, 0.3704, 0.8527], ["O", 0.5152, 0.1261, 0.8681], ["O", 0.2384, 0.8721, 0.641], ["O", 0.6831, 0.4007, 0.6428], ["O", 0.3117, 0.818, 0.8909], ["O", 0.9897, 0.4664, 0.9604], ["B", 0.8432, 0.4131, 0.7259], ["O", 0.2557, 0.185, 0.749], ["O", 0.8409, 0.4421, 0.8108], ["O", 0.3499, 0.5469, 0.6835], ["B", 0.8473, 0.2469, 0.6974], ["Ti", 0.5041, 0.3595, 0.657], ["B", 0.1541, 0.0966, 0.9465], ["Ti", 0.1869, 0.7204, 0.7485], ["O", 0.844, 0.1464, 0.6421], ["N", 0.6893, 0.5673, 0.793], ["O", 0.3862, 0.1725, 0.6423], ["O", 0.9758, 0.5108, 0.6414], ["O", 0.7283, 0.9447, 0.6982], ["N", 0.0185, 0.0493, 0.9574], ["Ti", 0.716, 0.4931, 0.8872], ["Ti", 0.1472, 0.374, 0.8942], ["O", 0.1215, 0.6912, 0.8485], ["O", 0.5498, 0.9765, 0.7534], ["O", 0.8214, 0.1337, 0.9607], ["N", 0.5463, 0.7195, 0.9107], ["O", 0.921, 0.7825, 0.7857], ["Ti", 0.2477, 0.6404, 0.8668], ["Ti", 0.3325, 0.2086, 0.7136], ["O", 0.4865, 0.1615, 0.7265], ["O", 0.7186, 0.7578, 0.8291], ["O", 0.3987, 0.494, 0.7402], ["O", 0.6518, 0.865, 0.6415], ["B", 0.3087, 0.0202, 0.9504], ["N", 0.0722, 0.6418, 0.7813], ["Ti", 0.3861, 0.3052, 0.9298], ["O", 0.1152, 0.868, 0.8167], ["B", 0.384, 0.5602, 0.6548], ["O", 0.2838, 0.6379, 0.8186], ["O", 0.1853, 0.3344, 0.7958], ["O", 0.149, 0.3749, 0.9632], ["B", 0.4582, 0.585, 0.7594], ["O", 0.7155, 0.1721, 0.6866], ["O", 0.0165, 0.1602, 0.8916], ["B", 0.9545, 0.2512, 0.7422], ["Ti", 0.37, 0.7303, 0.9228], ["Ti", 0.7145, 0.0473, 0.817], ["O", 0.3219, 0.384, 0.9006], ["O", 0.905, 0.6542, 0.9652], ["B", 0.4738, 0.9334, 0.7781], ["O", 0.2358, 0.2874, 0.7004], ["N", 0.9468, 0.9269, 0.8508], ["O", 0.6941, 0.3637, 0.9617], ["O", 0.8274, 0.6268, 0.8585], ["B", 0.9337, 0.7972, 0.6516], ["Ti", 0.1174, 0.1907, 0.7697], ["B", 0.0482, 0.3893, 0.9497], ["O", 0.0975, 0.2949, 0.6415], ["N", 0.1656, 0.4298, 0.8563], ["B", 0.8065, 0.9107, 0.7161], ["O", 0.1062, 0.8081, 0.731], ["Ti", 0.6103, 0.633, 0.9394], ["Ti", 0.58, 0.0815, 0.7205], ["N", 0.8521, 0.2844, 0.728], ["O", 0.0734, 0.0299, 0.7899], ["O", 0.397, 0.0671, 0.9277], ["N", 0.4748, 0.4613, 0.9565]]}, "definitions": "The barrier for holes is the channel's valence edge less the insulator's, and that for electrons is the insulator's conduction edge less the channel's. By our own rule, the glass's valence edge passes over one filled level for every 20 anions, which in oxides usually puts it 0.2 to 0.7 eV under the highest, and with nitrogen can put it further. Its conduction edge passes over up to as many empty levels that are spread over fewer than ten atoms.", "run_times": ["r²SCAN and HSE06 on the channel's crystal (4 atoms): 11 s on 16 vCPUs (Intel Xeon).", "melt, quench and vibrations of the glass with PET-MAD, 6 runs (119 atoms): 1,343 to 1,456 s each on 4 vCPUs (Intel Xeon).", "r²SCAN relaxation of the glass in the DFT code, 6 runs (119 atoms): 259 to 943 s each on 16 vCPUs (AMD EPYC, Intel Xeon).", "levels of the glass in the DFT code, once with HSE06 and twice with dielectric-dependent PBE0, 6 runs (119 atoms): 403 to 967 s each on 16 vCPUs (AMD EPYC, Intel Xeon).", "melt and quench of the insulator on the channel with PET-MAD, 10 runs (300 atoms): 793 to 1,787 s each on 16 vCPUs (AMD EPYC, Intel Xeon).", "r²SCAN relaxation of the stack in the DFT code, 10 runs (390 atoms): 435 to 872 s each on 16 vCPUs (AMD EPYC, Intel Xeon)."]}